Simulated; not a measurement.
{"material": "NbGe₂ on c-BN(110)", "family": "contacts to nitride semiconductors", "design": {"semiconductor": "c-BN", "face": "(110)", "contact": "NbGe2"}, "name": "NbGe₂ on c-BN(110)", "semiconductor": "c-BN", "semiconductor_face": "(110)", "contact": "NbGe2", "contact_structure": "CrSi₂ type", "contact_space_group": "P6_222", "spin": "none, so any magnetic order is left out", "terminating_element": null, "segregated_element": null, "method": "Periodic cells of alternating semiconductor and contact, each with two interfaces and its own orientation of the contact, which takes the strain. The learned potential PET-MAD chose each cell's endings and arrangement. Our DFT code then relaxed all but the semiconductor's middle in r²SCAN (PAW, 480 eV). A barrier joins r²SCAN's Fermi level to the bulk's HSE06 band edges through the electrostatic potential in that middle, with spin–orbit coupling in the valence edge. It and the interface energy are means of the cell's two interfaces. The interface energy is against the bulk semiconductor and the strained contact, whose strain energy is the learned potential's, at the chemical potentials given, which are in the middle of any range that is left free, and against the pure element for any added atoms. That with no reservoir has each cell at the potentials that favour it least, of those that the two crystals allow. A relaxation has settled once its forces are under 0.12 eV/Å and the next step promises under 0.03 eV, or once they are under 0.35 eV/Å and two steps have gained under 0.03 eV.", "check_against_measurements": {"summary": "This method failed its comparison with measurements on such contacts. Against published electron barriers of 13 contacts on GaN and AlN, it was 1.16 eV off (root mean square), though studies of n-type and p-type layers differ by more than that among themselves. Within one study, the difference between two contacts was 1.00 eV off, which is worse than the 0.42 eV of predicting none. AlGaN₂, BN, most compounds and interface energies are unchecked. That comparison came before the search was made to favour stoichiometric faces, and a rerun of most of its cases was still worse than predicting none. The calculated gaps of GaN and AlN are 3.15 and 5.61 eV, against a measured 3.43 (Liu et al., MRS Proceedings) and 6.02 (Physical Review B 82, 075208, 2010). So these values are this method's, and aren't known to be a real contact's.", "properties": {}}, "notes": ["with one cell, the barrier is that of the arrangement found, and another search could give a different one", "every interface is clean and at 0 K; the search lets the outer 3 to 4 Å of each crystal mix, which for a reactive metal can take up most or all of the contact, as that may be only 11 Å thick", "the search is short and can miss the lowest arrangement, and the barriers have no image lowering or band bending", "the k-mesh is shifted to leave out the zone's centre, so states at a band's very edge aren't sampled; a negative barrier means that the Fermi level lies in the band, and its size is rough", "VASP supplied the band edges' small steps from the k-mesh to the true extrema, and the spin–orbit shift", "in choosing the cells, any more or less N than a stoichiometric face has was priced at whichever end of the semiconductor's range of chemical potentials favours it least"], "electron_barrier_eV": 2.47, "hole_barrier_eV": 3.31, "hse06_band_gap_eV": 5.78, "interface_energy_J_per_m2": 3.68, "interface_energy_with_no_reservoir_J_per_m2": 3.89, "values_are": "means over the cells", "cells_without_a_result": 0, "barrier_standard_error_eV": 0.27, "barrier_standard_error_is": "from the 0.27 eV by which such a contact's cells usually scatter", "chemical_potentials_against_the_elements_eV": {"B": -1.32, "N": -1.32, "Nb": -0.49, "Ge": -0.25}, "cells": [{"contact_face": "(10-10)", "contact_strains_percent": [6.6, 2.6], "area_angstrom2": 36.9, "formula": "B64Ge18N64Nb11", "electron_barrier_eV": 2.47, "hole_barrier_eV": 3.31, "interface_energy_J_per_m2": 3.68, "k_mesh": [6, 4, 1], "largest_force_eV_per_angstrom": 0.283, "relaxation_settled": true, "thickest_mixed_layer_angstrom": 0.0, "contact_atoms": 29, "contact_atoms_over_3.6_angstrom_from_the_semiconductors": 19, "structure_from_the_learned_potential": {"lattice_angstrom": [[5.11, 0.0, 0.0], [0.0, 7.227, 0.0], [1.515, 1.801, 35.383]], "species": ["Ge", "Ge", "Nb", "Ge", "Ge", "Ge", "Nb", "Nb", "N", "N", "N", "B", "N", "B", "B", "B", "B", "N", "N", "B", "N", "N", "B", "B", "N", "N", "N", "B", "N", "B", "B", "B", "B", "B", "N", "N", "N", "B", "N", "B", "N", "N", "B", "B", "N", "B", "N", "B", "N", "N", "N", "N", "B", "B", "B", "B", "N", "N", "N", "N", "B", "B", "B", "B", "N", "N", "N", "N", "B", "B", "B", "B", "N", "N", "N", "N", "B", "B", "B", "B", "N", "N", "N", "N", "B", "B", "B", "B", "N", "N", "N", "N", "B", "B", "B", "B", "N", "B", "N", "B", "B", "N", "B", "N", "B", "N", "B", "N", "N", "N", "B", "B", "B", "B", "B", "B", "N", "N", "N", "N", "B", "B", "N", "N", "B", "N", "N", "B", "B", "B", "B", "N", "N", "B", "N", "N", "Nb", "Nb", "Ge", "Ge", "Ge", "Nb", "Ge", "Ge", "Ge", "Nb", "Nb", "Ge", "Ge", "Ge", "Nb", "Ge", "Ge", "Ge", "Nb", "Nb", "Ge"], "cartesian_positions_angstrom": [[3.689, 2.31, -14.225], [1.198, 0.006, -14.155], [4.984, 4.765, -13.491], [1.153, 2.416, -12.695], [3.758, 7.155, -12.631], [2.406, 4.76, -12.134], [3.702, 2.382, -11.494], [1.242, 0.008, -11.408], [0.02, 6.26, -9.609], [5.083, 2.63, -9.575], [2.531, 6.294, -9.577], [1.274, 1.822, -9.58], [2.575, 2.612, -9.546], [3.84, 1.832, -9.362], [3.828, 5.606, -9.381], [1.281, 5.552, -9.343], [5.105, 3.591, -8.352], [3.831, 4.504, -8.358], [1.285, 4.466, -8.343], [2.566, 3.582, -8.34], [1.271, 0.867, -8.294], [3.835, 0.828, -8.257], [2.54, -0.004, -8.26], [0.012, -0.009, -8.264], [5.11, 2.699, -7.032], [2.559, 2.691, -7.026], [0.008, 6.294, -7.011], [1.277, 1.793, -7.015], [2.547, 6.297, -7.004], [3.831, 5.41, -6.995], [3.839, 1.793, -6.982], [1.281, 5.392, -6.98], [5.108, 3.595, -5.736], [2.559, 3.596, -5.739], [3.834, 4.499, -5.756], [1.277, 4.491, -5.741], [1.281, 0.902, -5.738], [0.005, -0.001, -5.721], [3.831, 0.892, -5.735], [2.553, -0.003, -5.723], [-0.002, 2.708, -4.464], [2.551, 2.706, -4.466], [3.835, 5.413, -4.461], [1.273, 1.807, -4.452], [5.11, 6.319, -4.465], [1.278, 5.417, -4.456], [2.556, 6.32, -4.467], [3.833, 1.807, -4.458], [3.832, 4.517, -3.194], [3.832, 0.903, -3.194], [1.278, 4.517, -3.194], [1.278, 0.903, -3.194], [0.0, 0.0, -3.194], [0.0, 3.613, -3.194], [2.555, 0.0, -3.194], [2.555, 3.613, -3.194], [0.0, 6.323, -1.916], [0.0, 2.71, -1.916], [2.555, 6.323, -1.916], [2.555, 2.71, -1.916], [1.278, 1.807, -1.916], [1.278, 5.42, -1.916], [3.832, 1.807, -1.916], [3.832, 5.42, -1.916], [1.278, 0.903, -0.639], [1.278, 4.517, -0.639], [3.832, 0.903, -0.639], [3.832, 4.517, -0.639], [2.555, 3.613, -0.639], [2.555, 7.227, -0.639], [5.11, 3.613, -0.639], [5.11, 7.227, -0.639], [2.555, 2.71, 0.639], [2.555, 6.323, 0.639], [0.0, 2.71, 0.639], [0.0, 6.323, 0.639], [3.832, 5.42, 0.639], [3.832, 1.807, 0.639], [1.278, 5.42, 0.639], [1.278, 1.807, 0.639], [3.832, 4.517, 1.916], [3.832, 0.903, 1.916], [1.278, 4.517, 1.916], [1.278, 0.903, 1.916], [0.0, 0.0, 1.916], [0.0, 3.613, 1.916], [2.555, 0.0, 1.916], [2.555, 3.613, 1.916], [0.0, 6.323, 3.194], [0.0, 2.71, 3.194], [2.555, 6.323, 3.194], [2.555, 2.71, 3.194], [1.278, 1.807, 3.194], [1.278, 5.42, 3.194], [3.832, 1.807, 3.194], [3.832, 5.42, 3.194], [3.828, 0.9, 4.462], [2.554, 3.62, 4.452], [1.275, 0.901, 4.465], [-0.002, -0.002, 4.462], [2.553, -0.002, 4.46], [1.275, 4.523, 4.472], [0.002, 3.613, 4.462], [3.835, 4.518, 4.468], [3.837, 1.804, 5.717], [2.556, 2.704, 5.729], [1.278, 1.802, 5.724], [0.003, 2.704, 5.746], [-0.005, 6.308, 5.754], [2.554, 6.314, 5.754], [1.278, 5.414, 5.746], [3.829, 5.409, 5.74], [0.002, -0.016, 6.992], [2.553, 3.604, 6.981], [2.556, -0.007, 6.995], [0.004, 3.611, 7.011], [1.274, 0.879, 7.012], [3.837, 0.882, 7.003], [3.829, 4.504, 7.028], [1.282, 4.509, 7.032], [1.262, 1.807, 8.259], [3.847, 1.812, 8.258], [2.55, 2.646, 8.259], [0.003, 2.688, 8.287], [3.82, 5.4, 8.341], [5.108, 6.272, 8.346], [2.55, 6.316, 8.357], [1.285, 5.395, 8.358], [5.101, 0.138, 9.341], [2.548, 3.652, 9.364], [2.553, 0.191, 9.377], [3.814, 4.436, 9.546], [3.849, 0.88, 9.575], [0.001, 3.641, 9.578], [1.302, 4.445, 9.584], [1.252, 0.849, 9.604], [0.044, 1.823, 11.405], [2.706, 4.186, 11.491], [3.998, 6.567, 12.131], [2.639, 1.728, 12.626], [0.149, 4.231, 12.69], [1.412, 6.583, 13.497], [0.097, 1.816, 14.153], [2.721, 4.121, 14.22], [3.964, 6.591, 14.794], [0.133, 4.196, 15.591], [2.674, 1.737, 15.588], [1.406, 6.578, 16.291], [2.65, 4.162, 17.01], [0.162, 1.76, 16.992], [3.954, 6.59, 17.694], [0.165, 4.162, 18.372], [2.644, 1.764, 18.392], [1.405, 6.579, 19.095], [2.675, 4.193, 19.795], [0.128, 1.731, 19.799], [3.953, 6.584, 20.592]]}, "structure_relaxed_in_r2scan": {"lattice_angstrom": [[5.11, 0.0, 0.0], [0.0, 7.227, 0.0], [1.363, 1.751, 35.331]], "species": ["Ge", "Ge", "Nb", "Ge", "Ge", "Ge", "Nb", "Nb", "N", "N", "N", "B", "N", "B", "B", "B", "B", "N", "N", "B", "N", "N", "B", "B", "N", "N", "N", "B", "N", "B", "B", "B", "B", "B", "N", "N", "N", "B", "N", "B", "N", "N", "B", "B", "N", "B", "N", "B", "N", "N", "N", "N", "B", "B", "B", "B", "N", "N", "N", "N", "B", "B", "B", "B", "N", "N", "N", "N", "B", "B", "B", "B", "N", "N", "N", "N", "B", "B", "B", "B", "N", "N", "N", "N", "B", "B", "B", "B", "N", "N", "N", "N", "B", "B", "B", "B", "N", "B", "N", "B", "B", "N", "B", "N", "B", "N", "B", "N", "N", "N", "B", "B", "B", "B", "B", "B", "N", "N", "N", "N", "B", "B", "N", "N", "B", "N", "N", "B", "B", "B", "B", "N", "N", "B", "N", "N", "Nb", "Nb", "Ge", "Ge", "Ge", "Nb", "Ge", "Ge", "Ge", "Nb", "Nb", "Ge", "Ge", "Ge", "Nb", "Ge", "Ge", "Ge", "Nb", "Nb", "Ge"], "cartesian_positions_angstrom": [[3.79, 2.463, -14.208], [1.305, 0.195, -14.127], [5.054, 4.819, -13.419], [1.33, 2.551, -12.644], [3.88, 7.371, -12.556], [2.511, 4.946, -12.101], [3.895, 2.712, -11.519], [1.305, 0.144, -11.4], [0.025, 6.296, -9.605], [5.068, 2.645, -9.564], [2.523, 6.346, -9.543], [1.269, 1.792, -9.636], [2.578, 2.639, -9.556], [3.814, 1.901, -9.32], [3.82, 5.596, -9.451], [1.28, 5.573, -9.38], [5.094, 3.619, -8.362], [3.825, 4.535, -8.351], [1.277, 4.494, -8.354], [2.559, 3.613, -8.366], [1.27, 0.9, -8.277], [3.83, 0.87, -8.272], [2.534, 0.029, -8.278], [0.012, 0.02, -8.3], [5.103, 2.724, -7.029], [2.548, 2.722, -7.028], [0.001, 6.318, -7.021], [1.268, 1.817, -7.027], [2.553, 6.319, -7.009], [3.83, 5.425, -7.016], [3.828, 1.828, -6.993], [1.278, 5.422, -7.004], [5.106, 3.616, -5.756], [2.554, 3.616, -5.753], [3.832, 4.518, -5.752], [1.273, 4.514, -5.752], [1.273, 0.909, -5.739], [0.002, 0.002, -5.74], [3.831, 0.906, -5.74], [2.547, 0.006, -5.742], [-0.002, 2.716, -4.475], [2.552, 2.713, -4.473], [3.832, 5.425, -4.47], [1.274, 1.812, -4.468], [5.112, 6.326, -4.467], [1.276, 5.421, -4.468], [2.551, 6.329, -4.471], [3.832, 1.813, -4.462], [3.832, 4.517, -3.194], [3.832, 0.903, -3.194], [1.278, 4.517, -3.194], [1.278, 0.903, -3.194], [0.0, 0.0, -3.194], [0.0, 3.613, -3.194], [2.555, 0.0, -3.194], [2.555, 3.613, -3.194], [0.0, 6.323, -1.916], [0.0, 2.71, -1.916], [2.555, 6.323, -1.916], [2.555, 2.71, -1.916], [1.278, 1.807, -1.916], [1.278, 5.42, -1.916], [3.832, 1.807, -1.916], [3.832, 5.42, -1.916], [1.278, 0.903, -0.639], [1.278, 4.517, -0.639], [3.832, 0.903, -0.639], [3.832, 4.517, -0.639], [2.555, 3.613, -0.639], [2.555, 7.227, -0.639], [5.11, 3.613, -0.639], [5.11, 7.227, -0.639], [2.555, 2.71, 0.639], [2.555, 6.323, 0.639], [0.0, 2.71, 0.639], [0.0, 6.323, 0.639], [3.832, 5.42, 0.639], [3.832, 1.807, 0.639], [1.278, 5.42, 0.639], [1.278, 1.807, 0.639], [3.832, 4.517, 1.916], [3.832, 0.903, 1.916], [1.278, 4.517, 1.916], [1.278, 0.903, 1.916], [0.0, 0.0, 1.916], [0.0, 3.613, 1.916], [2.555, 0.0, 1.916], [2.555, 3.613, 1.916], [0.0, 6.323, 3.194], [0.0, 2.71, 3.194], [2.555, 6.323, 3.194], [2.555, 2.71, 3.194], [1.278, 1.807, 3.194], [1.278, 5.42, 3.194], [3.832, 1.807, 3.194], [3.832, 5.42, 3.194], [3.835, 0.904, 4.465], [2.559, 3.615, 4.466], [1.279, 0.909, 4.469], [0.005, -0.0, 4.472], [2.554, 0.001, 4.472], [1.28, 4.516, 4.474], [0.004, 3.614, 4.468], [3.838, 4.515, 4.47], [3.842, 1.804, 5.739], [2.561, 2.708, 5.742], [1.278, 1.808, 5.744], [0.004, 2.712, 5.738], [0.006, 6.319, 5.754], [2.561, 6.319, 5.753], [1.283, 5.421, 5.755], [3.84, 5.416, 5.755], [0.001, -0.006, 7.009], [2.564, 3.623, 6.997], [2.563, 0.003, 7.012], [0.014, 3.622, 7.029], [1.278, 0.89, 7.018], [3.841, 0.897, 7.01], [3.839, 4.52, 7.032], [1.294, 4.525, 7.029], [1.267, 1.821, 8.294], [3.862, 1.83, 8.282], [2.562, 2.664, 8.272], [0.014, 2.702, 8.278], [3.837, 5.416, 8.369], [5.12, 6.293, 8.354], [2.566, 6.342, 8.355], [1.299, 5.416, 8.373], [5.112, 0.138, 9.392], [2.579, 3.694, 9.328], [2.568, 0.186, 9.436], [3.816, 4.441, 9.56], [3.868, 0.92, 9.552], [0.023, 3.604, 9.636], [1.337, 4.452, 9.583], [1.257, 0.88, 9.604], [0.025, 1.931, 11.399], [2.564, 4.47, 11.532], [3.976, 6.711, 12.109], [2.57, 1.91, 12.559], [0.025, 4.322, 12.657], [1.42, 6.587, 13.425], [0.044, 1.958, 14.132], [2.674, 4.227, 14.219], [3.912, 6.74, 14.763], [0.089, 4.363, 15.561], [2.638, 1.852, 15.564], [1.365, 6.718, 16.285], [2.611, 4.312, 16.977], [0.106, 1.89, 16.952], [3.916, 6.732, 17.669], [0.109, 4.31, 18.365], [2.612, 1.888, 18.385], [1.359, 6.715, 19.053], [2.627, 4.357, 19.783], [0.077, 1.844, 19.774], [3.923, 6.728, 20.571]]}}], "notes_on_the_results": {"notes": ["the search could add or remove atoms at the chemical potentials given, as if from a reservoir, and the interface energy includes what that gained; had the two crystals been their only source, with pure elements left over, the same cells would give 3.89 J/m², or less if those elements reacted in turn"]}, "run_times": ["structure search with the learned potential PET-MAD (157 atoms): 510 s on 16 vCPUs (Intel Xeon).", "r²SCAN relaxation in our DFT code (157 atoms): 606 s on 16 vCPUs (Intel Xeon).", "r²SCAN single point in our DFT code (157 atoms): 544 s on 16 vCPUs (Intel Xeon)."]}